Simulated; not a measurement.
{"formula": "Zr5Ga2Bi", "space_group": "I4/mcm", "property": "electric field gradients and quadrupole couplings", "method": {"name": "r²SCAN", "program": "dft", "known_error": "In our tests on 74 crystals, 83 quadrupole couplings of various elements lay typically 10% from the measured ones, and within 25% four times in five, though small ones can be far off."}, "notes": ["The gradients are for atoms at rest. Vzz is the tensor's principal value of largest size. A coupling is the size of eQVzz/h, for the isotope's tabulated quadrupole moment Q (Stone, IAEA, INDC(NDS)-0833, 2021, and for Bi arXiv:2503.19488). A site's number counts its element's sites in the structure's order. The gradients are calculated with harder PAW data than usual, which can change the gradients at elements other than Bi by about a tenth.", "Spin–orbit coupling is left out, which can move the gradients at and beside Bi. In our tests it moved some heavy elements' by next to nothing, and Bi's in Bi₂Se₃ by over half."], "caution": "Some of these results are doubtful; see the notes after them.", "structure": {"cell": {"a": 7.315, "c": 12.722}, "sites": [["Zr", "4c", 0, 0, 0], ["Zr", "16l", 0.159, 0.659, 0.1466], ["Ga", "8h", 0.3637, 0.8637, 0], ["Bi", "4a", 0, 0, 0.25]], "relaxed_in": "r²SCAN", "starting_structure": "a calculated one from the Alexandria database"}, "values": {"sites": {"Zr1": {"Vzz_1e21_V_per_m2": 17.1, "asymmetry": 0.0, "isotope": "91Zr", "quadrupole_coupling_size_MHz": 72.8, "highest_NQR_line_MHz": 21.8}, "Zr2": {"Vzz_1e21_V_per_m2": 3.61, "asymmetry": 0.54, "isotope": "91Zr", "quadrupole_coupling_size_MHz": 15.4, "highest_NQR_line_MHz": 4.38}, "Ga": {"Vzz_1e21_V_per_m2": -4.64, "asymmetry": 0.98, "isotope": "69Ga", "quadrupole_coupling_size_MHz": 19.2, "highest_NQR_line_MHz": 11.0}, "Bi": {"Vzz_1e21_V_per_m2": 6.0, "asymmetry": 0.0, "Vzz_axis": "along c (towards a neighbouring Zr)", "isotope": "209Bi", "quadrupole_coupling_size_MHz": 61.2, "highest_NQR_line_MHz": 10.2}}}, "ground_state": {"method": "r²SCAN", "program": "dft", "energy_above_hull_meV_per_atom": 24, "magnetic_order": "none"}, "notes_on_the_results": {"notes": ["By Löwdin's projections, Bi's p orbital along the axis of Vzz holds 1.23 electrons, and the two across it 1.24 each on average. These counts move charge from anions to cations, so they compare only between sites with like neighbours, and to about 0.03 electron. In our tests an imbalance of under 0.2 electron followed the gradient poorly.", "At Zr1, Zr2 and Ga, a coarser mesh of k-points may change the gradient by up to a quarter, or by 0.04 × 10²¹ V/m² where it is small.", "Where the asymmetry is near 1, Vzz's sign and axis say little."]}, "run_times": {"this_property": ["r²SCAN single point with electric field gradients (16 atoms, 600 k-points, 800 eV cutoff): 23 s on 16 vCPUs (AMD EPYC).", "r²SCAN single point with electric field gradients (16 atoms, 245 k-points, 800 eV cutoff): 73 s on 4 vCPUs (AMD EPYC).", "r²SCAN single point (16 atoms, 245 k-points): 32 s on 4 vCPUs (AMD EPYC).", "Together these used 13 vCPU-minutes."]}}